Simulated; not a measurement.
{"formula": "Rb2TeI6", "space_group": "Fm-3m", "property": "relaxed structure and ground state", "method": {"name": "HSEsol", "program": "dft", "in_general": "The crystal is relaxed with density functional theory in a plane-wave PAW code, using HSEsol, a hybrid of PBEsol with a quarter of exact exchange at short range, with spin. DFT starts from a learned potential's guess (PET-MAD or PET-OMat) where that lies near the starting structure, and from the starting structure too where the guess goes far. A few collinear magnetic orders are tried wherever a moment survives, and the relaxation keeps the starting symmetry unless such an order lowers it. All this is at 0 K, for perfectly ordered crystals, without zero-point energy, spin–orbit coupling, a Hubbard U or long-range dispersion forces. Here r²SCAN relaxes each crystal first and searches its magnetic orders. HSEsol then relaxes it again on a coarser k-mesh, and its energy is corrected to the usual mesh by the change that r²SCAN shows between the two. In HSE06, where we tested it, that leaves an error of about 2 meV per atom in an insulator, and up to 20 in a metal. Where both functionals give a crystal no moments and a gap of over 0.15 eV, and r²SCAN shows that the coarser mesh displaces its structure, that is corrected in the same way.", "caveats": ["Spin–orbit coupling, which is left out, may narrow this gap. In our tests on 207 iodides, pooled over methods from PBE and r²SCAN to hybrids and G₀W₀, it took 0.2 eV off the gap in the median, and up to 0.5.", "HSEsol keeps HSE06's screening length, which HSE06's authors chose partly by its agreement with 13 solids' measured band gaps, and this crystal may have been among them."]}, "structure": {"cell": {"a": 11.534}, "sites": [["Rb", "8c", 0.25, 0.25, 0.25], ["Te", "4a", 0, 0, 0], ["I", "24e", 0.2518, 0, 0]], "relaxed_in": "HSEsol", "starting_structure": "a calculated one from the Materials Cloud three-dimensional crystals database, as copied in the data set Massive Atomic Diversity", "before_relaxation": {"space_group": "Fm-3m", "cell": {"a": 11.494}, "sites": [["Rb", "8c", 0.25, 0.25, 0.25], ["Te", "4a", 0, 0, 0], ["I", "24e", 0.2546, 0, 0]]}}, "values": {"volume_Å3_per_atom": 42.62, "density_g_per_cm3": 4.59, "formation_energy_eV_per_atom": -0.832, "band_gap_eV": 1.73, "least_direct_gap_eV": 2.13, "magnetic_order": "none"}, "notes_on_the_results": {"notes": ["Relaxed Rb₂TeI₆: space group Fm-3m, 9 atoms in the primitive cell, 42.62 Å³ per atom, 4.59 g/cm³", "Neighbours: Rb has 12 I at 4.08 Å [RbI₁₂ cuboctahedron]. Te has 6 I at 2.90 Å [TeI₆ octahedron]. I has 1 Te at 2.90 Å and 4 Rb at 4.08 Å.", "Formation energy: −0.832 eV per atom, from bcc Rb (space group Im-3m), trigonal Te (space group P3_121) and solid I₂ (space group Cmce).", "Magnetism: no moments.", "r²SCAN had relaxed the crystal to 45.36 Å³ per atom.", "Band gap (HSEsol): 1.73 eV, indirect, from X to L. The least direct gap is 2.13 eV, at L. Spin–orbit coupling, which is left out, may narrow this gap. In our tests on 207 iodides, pooled over methods from PBE and r²SCAN to hybrids and G₀W₀, it took 0.2 eV off the gap in the median, and up to 0.5. On this structure r²SCAN's gap is 1.48 eV, from W to L, and its least direct gap is 1.85 eV."]}, "run_times": {"this_calculation": ["r²SCAN single point, 3 runs (9 atoms): from 5 s (16 k-points) to 8 s (3×3×3 k-mesh, spin-polarised) on 4 vCPUs (AMD EPYC), summing to 20 s.", "r²SCAN relaxation, 2 runs (9 atoms): 10 s (3×3×3 k-mesh, 5 steps) and 10 s (5×5×5 k-mesh, 2 steps) on 4 vCPUs (AMD EPYC).", "HSEsol relaxation (9 atoms, 16 k-points, 5 steps): 2.7 min on 16 vCPUs (Intel Xeon).", "r²SCAN single point with band energies, 3 runs (9 atoms, 3×3×3 k-mesh): from 9 s (bands at 22 k-points) to 9 s (bands at 15 k-points) on 4 vCPUs (AMD EPYC), summing to 27 s.", "HSEsol single point (9 atoms, 4×4×4 k-mesh): 49 s on 16 vCPUs (AMD EPYC).", "Together these used 60 vCPU-minutes."]}}